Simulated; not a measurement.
{"formula": "BaPd5Si2", "space_group": "Immm", "property": "electric field gradients and quadrupole couplings", "method": {"name": "r²SCAN", "program": "our DFT code", "known_error": "In our tests on 74 crystals, 83 quadrupole couplings of various elements lay typically 10% from the measured ones, and within 25% four times in five, though small ones can be far off."}, "notes": ["The gradients are for atoms at rest. Vzz is the tensor's principal value of largest size. A coupling is the size of eQVzz/h, for the isotope's tabulated quadrupole moment Q (Stone, IAEA, INDC(NDS)-0833, 2021). A site's number counts its element's sites in the structure's order."], "caution": "Some of these results are doubtful; see the notes after them.", "values": {"sites": {"Ba": {"Vzz_1e21_V_per_m2": -6.17, "asymmetry": 0.9, "Vzz_axis": "along c", "isotope": "137Ba", "quadrupole_coupling_size_MHz": 35.2, "highest_NQR_line_MHz": 19.8}, "Pd1": {"Vzz_1e21_V_per_m2": 4.63, "asymmetry": 0.09, "isotope": "105Pd", "quadrupole_coupling_size_MHz": 73.9, "highest_NQR_line_MHz": 22.1}, "Pd2": {"Vzz_1e21_V_per_m2": -5.89, "asymmetry": 0.75, "isotope": "105Pd", "quadrupole_coupling_size_MHz": 94.0, "highest_NQR_line_MHz": 25.9}, "Si": {"Vzz_1e21_V_per_m2": 2.59, "asymmetry": 0.38}}}, "structure": {"cell": {"a": 3.962, "b": 7.029, "c": 10.369}, "sites": [["Ba", "2a", 0, 0, 0], ["Pd", "2d", 0.5, 0, 0.5], ["Pd", "8l", 0, 0.1932, 0.3372], ["Si", "4j", 0.5, 0, 0.2708]], "relaxed_in": "r²SCAN", "starting_structure": "a calculated one from the Alexandria database"}, "ground_state": {"method": "r²SCAN", "program": "our DFT code", "energy_above_hull_meV_per_atom": 4, "magnetic_order": "none"}, "notes_on_the_results": {"notes": ["The gradient at Pd1 and Pd2 is what is left of large parts that cancel. In our repeats of gradients over 0.3 × 10²¹ V/m² that passed our other checks, our DFT code's and VASP's sizes differed by over a quarter at 3 of 36 sites of Pd and 12 of 55 of Pt.", "At Pd1, Pd2 and Si, a coarser mesh of k-points may change the gradient by up to a quarter, or by 0.04 × 10²¹ V/m² where it is small.", "Where the asymmetry is near 1, Vzz's sign and axis say little."]}, "run_times": {"this_property": ["Our DFT code, r²SCAN single point with electric field gradients, 2 runs (8 atoms): 13 s (1,296 k-points) and 23 s (3,072 k-points) on 16 vCPUs (AMD EPYC)."]}}